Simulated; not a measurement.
{"formula": "Ba4Ga4SnSe12", "space_group": "P-42_1c", "property": "relaxed structure and ground state", "method": {"name": "AM05", "program": "VASP 6.6.1", "in_general": "The crystal is relaxed with density functional theory in VASP, a plane-wave PAW code, using AM05, a GGA functional, with spin. DFT starts from a learned potential's guess (PET-MAD or PET-OMat) where that lies near the starting structure, and from the starting structure too where the guess goes far. A few collinear magnetic orders are tried wherever a moment survives, and the relaxation keeps the starting symmetry unless such an order lowers it. All this is at 0 K, for perfectly ordered crystals, without zero-point energy, spin–orbit coupling, a Hubbard U or long-range dispersion forces. VASP gives the energies, forces and stresses, and our own optimiser moves the atoms and the cell, with the stress corrected for the finite cutoff."}, "structure": {"cell": {"a": 13.744, "c": 6.459}, "sites": [["Ba", "8e", 0.0187, 0.3073, 0.4565], ["Ga", "8e", 0.142, 0.7551, 0.9547], ["Sn", "2a", 0, 0, 0], ["Se", "8e", 0.0136, 0.6404, 0.9586], ["Se", "8e", 0.0936, 0.8936, 0.7442], ["Se", "8e", 0.1935, 0.7926, 0.3037]], "relaxed_in": "AM05", "starting_structure": "a measured one from the Crystallography Open Database", "before_relaxation": {"space_group": "P-42_1c", "cell": {"a": 13.607, "c": 6.509}, "sites": [["Ba", "8e", 0.0213, 0.3015, 0.4539], ["Ga", "8e", 0.1412, 0.7594, 0.9468], ["Sn", "2a", 0, 0, 0], ["Se", "8e", 0.0125, 0.6402, 0.9571], ["Se", "8e", 0.0877, 0.899, 0.7508], ["Se", "8e", 0.1962, 0.793, 0.2931]]}}, "values": {"volume_Å3_per_atom": 29.05, "density_g_per_cm3": 5.16, "formation_energy_eV_per_atom": -1.177, "band_gap_eV": 1.41, "least_direct_gap_eV": 1.41, "magnetic_order": "none"}, "measured": ["Measured at 153 K: a = 13.607 Å and c = 6.509 Å (Yin et al., Dalton Transactions, 2014; COD 7033349). The relaxed volume is 1.2% larger. In the measured cell, the relaxed fractional coordinates put every atom within 0.12 Å of its measured place. One Sn atom's 4 nearest Se in the measured crystal lie at a mean of 2.44 Å, and in the relaxed one the same atoms lie at a mean of 2.55 Å. Either the calculation or the measurement may be at fault, since published coordinates are often much less sure than the cell."], "notes_on_the_results": {"notes": ["Relaxed Ba₄Ga₄SnSe₁₂: space group P-42_1c, 42 atoms in the primitive cell, 29.05 Å³ per atom, 5.16 g/cm³", "Neighbours: Ba has 8 Se at 3.29 to 3.67 Å [1 more Se at 4.30 Å]. Ga has 4 Se at 2.37 to 2.44 Å [GaSe₄ tetrahedron, angles 101 to 116°]. Sn has 4 Se at 2.55 Å [SnSe₄ tetrahedron, angles 99 to 115°]. Se1 has 1 Ga at 2.37 Å and 4 Ba (2 at 3.29, 1 at 3.32 and 1 at 3.35 Å). Se2 has 1 Ga at 2.43 Å, 1 Sn at 2.55 Å (Ga–Se–Sn 103°) and 2 Ba at 3.43 and 3.67 Å. Se3 has 2 Ga at 2.42 and 2.44 Å (107° apart) and 2 Ba at 3.37 and 3.40 Å. The shortest Ba–Ga distance is 3.83 Å, Ga–Sn 3.90 Å and Ga–Ga 3.91 Å.", "Formation energy: −1.177 eV per atom, from bcc Ba (space group Im-3m), α-Ga (space group Cmce), grey Sn (space group Fd-3m) and trigonal Se (space group P3_121).", "Magnetism: no moments survive from a start with parallel spins.", "Band gap (AM05): 1.41 eV, direct, at Γ."]}, "run_times": {"this_calculation": ["The learned potential PET-MAD, first guess at the structure, which DFT may not use (42 atoms): 18 s on 4 vCPUs (AMD EPYC).", "VASP, AM05 single point, 2 runs (42 atoms): 5.0 min (4 k-points, spin-polarised, light settings) and 6.0 min (24 k-points) on 32 vCPUs (AMD EPYC).", "The learned potential PET-OMat, finite-difference Hessian to precondition DFT's relaxation (42 atoms): 11 s on 4 vCPUs (Intel Xeon).", "VASP, AM05 relaxation (42 atoms, 4 k-points, 4 steps): 9.3 min on 32 vCPUs (AMD EPYC).", "VASP, AM05 single point with band energies (42 atoms, 8 k-points, bands at 51 k-points): 31 min on 32 vCPUs (AMD EPYC).", "Together these used 28 vCPU-hours."]}}